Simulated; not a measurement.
{"formula": "BeS", "space_group": "P4_2/mnm", "property": "Bader charges", "method": {"name": "r²SCAN, with Bader's analysis of the density", "program": "our DFT code", "known_error": "In our tests on over 100 crystals, our DFT code's and VASP's mean charges of an element differed by 0.01 e in the median, and by about 0.3 e at most, in perchlorates, where our DFT code's match a calculation with all the electrons."}, "notes": ["A Bader charge is not an oxidation state: in a salt it's usually smaller, and in an alloy it also counts how the atoms share the space.", "Our own script averages the atoms' charges, and gives any maximum of the density on a bond between two like atoms of a non-metal or metalloid to those atoms.", "The remaining notes are on the crystal's structure and ground state.", "The gap in r²SCAN is typically 20 to 30% too narrow, by our tests."], "values": {"mean_charges_e": {"Be": 1.68, "S": -1.68}, "mean_basin_volumes_Å3": {"Be": 2.0, "S": 28.2}}, "structure": {"cell": {"a": 5.907, "c": 3.46}, "sites": [["Be", "4f", 0.1689, 0.1689, 0], ["S", "4g", 0.1913, 0.8087, 0]], "relaxed_in": "r²SCAN", "starting_structure": "a calculated one from the Alexandria database"}, "ground_state": {"method": "r²SCAN", "program": "our DFT code", "energy_above_hull_meV_per_atom": 59, "magnetic_order": "none"}, "notes_on_the_results": {"notes": ["The remaining notes are on the crystal's structure and ground state.", "The crystal lies 59 meV per atom above another structure of this formula, a measured one (COD 9008836) in space group F-43m."]}, "run_times": {"this_property": ["Our DFT code, r²SCAN single point with Bader charges (8 atoms, 300 k-points): 12 s on 4 vCPUs (AMD EPYC)."]}}